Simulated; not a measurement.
{"title": "Si₂H₆(g) → Si₂H₅* + H*, at the two atoms of one dimer (bare Ge and bare Ge) on Si(001)-2×1, with its top two layers of Ge", "sort": "dissociative adsorption", "process": "epitaxy on Si from the vapour, or its doping, pretreatment or contamination", "equation": "Si₂H₆(g) → Si₂H₅* + H*", "surface": "Si(001)-2×1, with its top two layers of Ge: rows of dimers, eight to a cell. It is clean. The site is the two atoms of one dimer (Ge and Ge), which are bare. In the equation, * marks a group on the surface.", "molecules": ["disilane"], "series": [{"series": "dissociative adsorption, as the top layers change (reaction: Si₂H₆(g) → Si₂H₅* + H*; crystal: Si; face: (001)-2×1; cover of the other sites: none; site: the two atoms of one dimer)", "what_changes": "the top layers", "here": "with its top two layers of Ge, at the two atoms of one dimer (bare Ge and bare Ge)"}, {"series": "dissociative adsorption, as the reaction changes (crystal: Si; face: (001)-2×1; cover of the other sites: none; top layers: with its top two layers of Ge; at the two atoms of one dimer (bare Ge and bare Ge))", "what_changes": "the reaction", "here": "Si₂H₆(g) → Si₂H₅* + H*"}], "method": {"slab": "The slab has 7 atomic layers, and was built at the bulk's r²SCAN+rVV10 lattice constants. Its lowest two layers are held, as is the underside's ending of H. The top's reconstruction and cover were chosen, and weren't tested against others. For this record DFT relaxed all but the 64 held atoms of the slab's 144 (Ge₃₂Si₈₀H₃₂), in a periodic cell of 15.37 by 15.37 Å at 90° (2.36 nm²) that is 27.5 Å high.", "dft": "Plane-wave PAW DFT in our DFT code, with a cutoff of 510 eV (around which the plane waves fade out), the single k-point (0.25, 0.25), Gaussian smearing of 0.02 eV and a dipole correction. Each gas is one molecule in a box, at the same cutoff. Structures were converged on r²SCAN+rVV10's own forces, to 0.03 eV/Å unless a doubt says otherwise, by our optimiser, in which a learned potential only chooses the next point. Each energy is then a single point with a search for lower electronic states, magnetic ones included. The values in HSE06-D3(BJ), rev-vdW-DF2 and RPBE are such single points on r²SCAN+rVV10's structures, and not those methods' own minima or saddles. RPBE has no dispersion term, so can put a state that dispersion binds, as it does a large adsorbed molecule, far too high.", "search": "Paths were searched with the potential PET-MAD (PET-MAD-S 1.6, learned from r²SCAN without spin), with D3(BJ) added. From 2 choices of reacting atoms it relaxed 221 poses with the bonds half made, tried to climb from 34 of them to saddles, and drove the bonds from 36 other starts, and found 14 paths, repeats included. Some of those tries were on this slab with its other bare atoms of group IV capped by H, since the potential can let them catch the fragments. A saddle from there was only a first guess on the bare slab. 3 of the lowest paths were then tried in DFT. The record gives one that runs downhill from the gas if there is one, and otherwise the lowest, preferring those without side reactions. Each saddle has a negative curvature in DFT, and was followed down on both sides. A lower path, or another reaction altogether, may exist. Any barrier between the gas and the path's start wasn't searched for in DFT.", "zero_point_terms": "They are harmonic, from the vibrations of 14 atoms at and around the reacting bonds, with all the others held. Each is for r²SCAN+rVV10's own states, and needn't suit a method whose value is between others.", "warnings": "The optimiser's points go through the program's interface for dynamics, which can warn of a trajectory's energy whenever the search jumps to an unrelated structure. A real change of electronic state at a given structure shows against its single point, and is then listed as a doubt."}, "known_errors": ["This sort of step missed our check against measurements. Against 3 measured activation energies of hydrides' and HCl's sticking on Si(001) and Ge(001), with zero-point terms added and the lowest of our mechanisms for each, r²SCAN+rVV10 was off by 0.33 eV on average (98% of their mean size), and too low in each. On the same structures the error was 0.26 eV (77%) in HSE06-D3(BJ), 0.21 eV (62%) in rev-vdW-DF2, 0.19 eV (57%) in RPBE. An apparent activation energy of sticking is only a rough measure of the saddle's energy from the gas.", "In 94 random steps of this kind, a second search with two to four times the tries found a path more than 0.1 eV lower, or one with no barrier, in 6, where barriers averaged 1.0 eV. Six slower ones hadn't ended, and neither search can find a mechanism that wasn't among its routes.", "On our structures, mostly of non-metals, VASP's single points repeated 133 of r²SCAN+rVV10's barriers to 0.008 eV on average (1% of their mean size), and 159 reaction energies to 0.012 eV (1%). A finer k-mesh moved such values by under 0.01 eV on average (under 1%), and by 0.17 eV at most.", "Energies are electronic ones, extrapolated to no smearing, with no zero-point, thermal or entropy terms and no spin–orbit coupling. They hold for this slab and coverage, and the slab's size wasn't varied for this case."], "reacting_bonds": {"site_and_mechanism": "Si₂H₅ goes to a surface Ge atom and H to the other", "bonds_to_form": ["Si146–Ge12", "H147–Ge11"], "bonds_to_break": ["Si146–H147"]}, "outcome": "One saddle was found on the path.", "values": [{"quantity": "barrier", "definition": "The energy of the saddle less that of the adsorbed complex. The path itself starts 0.08 eV above the latter, and no barrier between those two was calculated.", "eV": {"r²SCAN+rVV10": 0.54, "HSE06-D3(BJ)": 0.59, "rev-vdW-DF2": 0.63, "RPBE": 0.62}, "agreement": "The slab's 3 methods with dispersion span 0.09 eV, or 17% of r²SCAN+rVV10's value.", "zero_point_term_to_add_eV": {"r²SCAN+rVV10": -0.04}}, {"quantity": "saddle's energy from the gas", "definition": "The energy of the saddle less that of the reactants apart. It's negative where the saddle lies below the gas's level.", "eV": {"r²SCAN+rVV10": -0.01, "HSE06-D3(BJ)": -0.15, "rev-vdW-DF2": 0.15, "RPBE": 0.84}, "agreement": "The slab's 3 methods with dispersion disagree on the sign, and span 0.30 eV.", "zero_point_term_to_add_eV": {"r²SCAN+rVV10": -0.03}}, {"quantity": "reverse barrier", "definition": "The energy of the saddle less that of the path's end.", "eV": {"r²SCAN+rVV10": 1.76, "HSE06-D3(BJ)": 1.79, "rev-vdW-DF2": 1.54, "RPBE": 1.5}, "agreement": "The slab's 3 methods with dispersion span 0.25 eV, or 14% of r²SCAN+rVV10's value.", "zero_point_term_to_add_eV": {"r²SCAN+rVV10": -0.04}}, {"quantity": "largest rise", "definition": "Each method's own largest rise from one state to a later one, between the reactants and the products, among the states that it calculated. In r²SCAN+rVV10 it's from the adsorbed complex to the saddle.", "eV": {"r²SCAN+rVV10": 0.54, "HSE06-D3(BJ)": 0.59, "rev-vdW-DF2": 0.63, "RPBE": 0.84}, "agreement": "The slab's 3 methods with dispersion span 0.09 eV, or 17% of r²SCAN+rVV10's value.", "zero_point_term_to_add_eV": {"r²SCAN+rVV10": -0.04}}, {"quantity": "adsorption energy", "definition": "The energy of the adsorbed complex less that of the reactants apart. It's negative where the gas binds, before it reacts. Only places near the reacting sites were searched.", "eV": {"r²SCAN+rVV10": -0.56, "HSE06-D3(BJ)": -0.74, "rev-vdW-DF2": -0.47, "RPBE": 0.23}, "agreement": "The slab's 3 methods with dispersion agree on the sign, and span 0.27 eV, or 48% of r²SCAN+rVV10's value. RPBE, without dispersion, has the opposite sign to r²SCAN+rVV10.", "zero_point_term_to_add_eV": {"r²SCAN+rVV10": 0.01}}, {"quantity": "reaction energy", "definition": "The energy of the path's end less that of the reactants apart. It's negative where the step releases energy. The product is the minimum in which this path ends, and may not be the lowest.", "eV": {"r²SCAN+rVV10": -1.78, "HSE06-D3(BJ)": -1.94, "rev-vdW-DF2": -1.38, "RPBE": -0.66}, "agreement": "The slab's 3 methods with dispersion agree on the sign, and span 0.56 eV, or 31% of r²SCAN+rVV10's value. RPBE, without dispersion, has the same sign as r²SCAN+rVV10.", "zero_point_term_to_add_eV": {"r²SCAN+rVV10": 0.01}}], "rate_constants": {"about": "log₁₀ of rates in s⁻¹ over one saddle at one site, by harmonic transition-state theory. Each takes its method's energies, and r²SCAN+rVV10's quantum vibrations of the atoms that the zero-point terms cover, with those under 50 cm⁻¹ raised to that. The spread is that of the methods with dispersion. It isn't the whole error, since tunnelling, other paths, anharmonic motion and the other atoms' entropy are left out. None is given where a barrier is too low for the theory, or from a molecule that the method binds by under 3kT. They haven't been checked against measurements, and aren't rates of growth or etching.", "tables": [{"of": "From the gas over the saddle. It's for a free site and an ideal gas at 1 Torr, and holds while adsorbed molecules mostly desorb again. None is given where they would mostly fill the site.", "rates": [{"celsius": 400, "log10_per_second": {"r²SCAN+rVV10": 1.4, "HSE06-D3(BJ)": 2.4, "rev-vdW-DF2": 0.2, "RPBE": -5.0}, "spread_in_decades": 2.2}, {"celsius": 600, "log10_per_second": {"r²SCAN+rVV10": 1.5, "HSE06-D3(BJ)": 2.3, "rev-vdW-DF2": 0.5, "RPBE": -3.4}, "spread_in_decades": 1.8}, {"celsius": 800, "log10_per_second": {"r²SCAN+rVV10": 1.6, "HSE06-D3(BJ)": 2.3, "rev-vdW-DF2": 0.8, "RPBE": -2.4}, "spread_in_decades": 1.5}, {"celsius": 1000, "log10_per_second": {"r²SCAN+rVV10": 1.7, "HSE06-D3(BJ)": 2.3, "rev-vdW-DF2": 1.1, "RPBE": -1.7}, "spread_in_decades": 1.2}]}, {"of": "From the adsorbed complex over the saddle. The molecule can desorb instead, so this doesn't rank gases by how readily they react.", "rates": [{"celsius": 400, "log10_per_second": {"r²SCAN+rVV10": 8.1, "HSE06-D3(BJ)": 7.8, "rev-vdW-DF2": 7.5, "RPBE": null}, "spread_in_decades": 0.6}, {"celsius": 600, "log10_per_second": {"r²SCAN+rVV10": 9.0, "HSE06-D3(BJ)": 8.7, "rev-vdW-DF2": 8.5, "RPBE": null}, "spread_in_decades": 0.5}, {"celsius": 800, "log10_per_second": {"r²SCAN+rVV10": 9.5, "HSE06-D3(BJ)": 9.3, "rev-vdW-DF2": 9.2, "RPBE": null}, "spread_in_decades": 0.3}, {"celsius": 1000, "log10_per_second": {"r²SCAN+rVV10": 9.9, "HSE06-D3(BJ)": 9.8, "rev-vdW-DF2": 9.6, "RPBE": null}, "spread_in_decades": 0.3}]}, {"of": "Backwards from the path's end over the saddle.", "rates": [{"celsius": 400, "log10_per_second": {"r²SCAN+rVV10": 0.0, "HSE06-D3(BJ)": -0.2, "rev-vdW-DF2": 1.7, "RPBE": 2.0}, "spread_in_decades": 1.9}, {"celsius": 600, "log10_per_second": {"r²SCAN+rVV10": 3.0, "HSE06-D3(BJ)": 2.9, "rev-vdW-DF2": 4.4, "RPBE": 4.5}, "spread_in_decades": 1.5}, {"celsius": 800, "log10_per_second": {"r²SCAN+rVV10": 4.9, "HSE06-D3(BJ)": 4.8, "rev-vdW-DF2": 6.0, "RPBE": 6.1}, "spread_in_decades": 1.2}, {"celsius": 1000, "log10_per_second": {"r²SCAN+rVV10": 6.2, "HSE06-D3(BJ)": 6.1, "rev-vdW-DF2": 7.1, "RPBE": 7.2}, "spread_in_decades": 1.0}]}]}, "notes": ["HSE06-D3(BJ)'s values are less sure, since the program warned of the path's end (dispersion reference change)."], "states": {"about": "All of these are r²SCAN+rVV10's, unless a key names another method. An atom's number is its place in the cell, and a bonded neighbour is any atom within about 1.3 times the sum of the covalent radii, which at a saddle can be a mere contact. Energies count from the surface before the step, with any arriving gas far away. An imaginary wavenumber is from DFT's curvature along a direction that the optimiser's model gave, so its size is a lower limit. Stiff vibrations are the harmonic ones above 1300 cm⁻¹, of the atoms around the reacting bonds alone. Bader's charges are left out where their basins were doubtful, and on a slab with covalent bonds between like atoms, where their signs can mislead. Löwdin's are on another scale, and are too positive by the electrons that their orbitals miss, as their mean shows. A slab's gap and edges are those of the whole thin slab at its k-points, surface states and underside included, so they aren't the material's own. Those points omit Γ, so they can overstate even the slab's gap, and serve only to compare states. Where a molecule has no bound empty level, its LUMO is a state of its box. The dipole is the whole cell's, and is positive where its positive end is on top.", "in_order": [{"state": "the surface before the step", "is": "a minimum", "bonded_neighbours_Å": {"Ge11": "Ge27 2.40, Ge23 2.40, Ge12 2.52", "Ge12": "Ge24 2.50, Ge28 2.50, Ge11 2.52"}, "loewdin_charges_e": {"Ge11": 0.23, "Ge12": -0.08, "mean of all atoms": 0.04}, "gap_eV": {"r²SCAN+rVV10": 0.76, "HSE06-D3(BJ)": 1.14}, "band_edges_from_the_vacuum_eV": {"r²SCAN+rVV10": {"highest_filled": -5.04, "lowest_empty": -4.28}, "HSE06-D3(BJ)": {"highest_filled": -5.16, "lowest_empty": -4.02}}, "dipole_e_Å": 0.0}, {"state": "the arriving gas", "is": "a molecule of Si₂H₆", "lengths_Å": {"Si146–H147": 1.48}, "stiff_vibrations_per_cm": [2209, 2214, 2215, 2216, 2224, 2225], "bonded_neighbours_Å": {"Si146": "H149 1.48, H148 1.48, H147 1.48, Si145 2.34", "H147": "Si146 1.48"}, "loewdin_charges_e": {"Si146": 0.4, "H147": -0.07, "mean of all atoms": 0.05}, "homo_lumo_gap_eV": {"r²SCAN+rVV10": 7.19, "HSE06-D3(BJ)": 7.45}}, {"state": "the adsorbed complex", "is": "a minimum off the path, the lowest that was found with the gas whole, which may lie at another site", "energy_eV": -0.56, "lengths_Å": {"Si146–H147": 1.48, "H148–Ge8": 1.95, "Si146–Ge8": 3.29}, "stiff_vibrations_per_cm": [1903, 2203, 2212, 2219, 2222, 2238], "bonded_neighbours_Å": {"Ge8": "H148 1.95, Ge20 2.42, Ge24 2.42, Ge7 2.55", "Si146": "H147 1.48, H149 1.48, H148 1.53, Si145 2.34", "H147": "Si146 1.48", "H148": "Si146 1.53, Ge8 1.95"}, "loewdin_charges_e": {"Ge8": 0.2, "Si146": 0.47, "H147": -0.06, "H148": -0.09, "mean of all atoms": 0.04}, "gap_eV": {"r²SCAN+rVV10": 0.78, "HSE06-D3(BJ)": 1.16}, "dipole_e_Å": 0.25, "other_bonds_since_the_reactants": "Ge8–H148 formed"}, {"state": "the path's start", "is": "a minimum", "energy_eV": -0.48, "lengths_Å": {"Si146–Ge12": 3.69, "H147–Ge11": 1.97, "Si146–H147": 1.54}}, {"state": "the saddle", "is": "a saddle", "energy_eV": -0.01, "lengths_Å": {"Si146–Ge12": 2.86, "H147–Ge11": 1.6, "Si146–H147": 1.99}, "angles_deg": {"H147–Si146–Ge12": 92, "Si146–H147–Ge11": 93}, "imaginary_wavenumber_per_cm": 178, "stiff_vibrations_per_cm": [1812, 1956, 2152, 2192, 2207, 2215], "bonded_neighbours_Å": {"Ge11": "H147 1.60, Ge23 2.42, Ge27 2.47, Ge12 2.68, Si146 2.62", "Ge12": "Ge24 2.47, Ge28 2.50, Ge11 2.68, Si146 2.86", "Si146": "H149 1.48, H148 1.49, Si145 2.36, Ge11 2.62, Ge12 2.86", "H147": "Ge11 1.60"}, "loewdin_charges_e": {"Ge11": 0.04, "Ge12": -0.1, "Si146": 0.43, "H147": 0.01, "mean of all atoms": 0.04}, "gap_eV": {"r²SCAN+rVV10": 0.82, "HSE06-D3(BJ)": 1.2}, "dipole_e_Å": 0.16}, {"state": "the path's end", "is": "a minimum", "energy_eV": -1.78, "lengths_Å": {"Si146–Ge12": 2.38, "H147–Ge11": 1.54, "Si146–H147": 4.16}, "stiff_vibrations_per_cm": [1879, 2046, 2173, 2193, 2205, 2218], "bonded_neighbours_Å": {"Ge11": "H147 1.54, Ge23 2.42, Ge27 2.42, Ge12 2.49", "Ge12": "Si146 2.38, Ge24 2.42, Ge28 2.43, Ge11 2.49", "Si146": "H148 1.49, H149 1.49, Si145 2.34, Ge12 2.38", "H147": "Ge11 1.54"}, "loewdin_charges_e": {"Ge11": 0.1, "Ge12": -0.01, "Si146": 0.29, "H147": -0.02, "mean of all atoms": 0.04}, "gap_eV": {"r²SCAN+rVV10": 0.81, "HSE06-D3(BJ)": 1.2}, "dipole_e_Å": 0.21}]}, "structures": {"about": "Positions in Å of the reacting groups and the atoms that hold them, with the vacuum along +z. The slab is periodic in its plane, so two bonded atoms may be printed a cell apart. The minima and saddles are r²SCAN+rVV10's.", "the path's start": "Ge11 8.60 7.67 14.76; Ge12 11.03 7.71 15.51; Ge23 7.76 5.62 13.80; Ge24 11.48 5.91 13.84; Ge27 7.75 9.74 13.85; Ge28 11.47 9.49 13.82; Si145 9.76 5.87 18.49; Si146 8.23 7.54 17.89; H147 7.68 7.34 16.47; H148 6.99 7.50 18.72; H149 8.80 8.91 17.92; H150 10.51 5.33 17.33; H151 10.72 6.48 19.45; H152 9.03 4.77 19.16", "the saddle": "Ge11 8.41 7.63 14.91; Ge12 11.04 7.67 15.43; Ge23 7.75 5.60 13.79; Ge24 11.41 5.90 13.75; Ge27 7.81 9.77 13.82; Ge28 11.45 9.52 13.81; Si145 10.72 5.33 17.83; Si146 9.06 6.94 17.35; H147 7.60 7.78 16.29; H148 7.79 6.38 17.92; H149 9.36 8.21 18.06; H150 11.34 4.68 16.61; H151 11.82 5.95 18.61; H152 10.11 4.21 18.60", "the path's end": "Ge11 8.28 7.67 15.06; Ge12 10.77 7.66 15.11; Ge23 7.76 5.65 13.82; Ge24 11.43 5.79 13.71; Ge27 7.77 9.70 13.85; Ge28 11.47 9.58 13.80; Si145 12.28 4.99 17.37; Si146 11.86 7.29 17.19; H147 7.77 7.66 16.51; H148 11.07 7.76 18.36; H149 13.19 7.94 17.21; H150 11.16 4.19 16.68; H151 13.52 4.62 16.64; H152 12.31 4.44 18.75"}, "run_times": ["relaxations with the learned potential PET-MAD and D3(BJ) (144 atoms): 44 s on 8 vCPUs (AMD EPYC).", "r²SCAN+rVV10 relaxation in our DFT code, with the learned potential PET-MAD choosing the steps, 5 runs (144 to 152 atoms): 75 to 273 s each on 16 vCPUs (AMD EPYC, Intel Xeon).", "r²SCAN+rVV10 single point in our DFT code, with a search for lower electronic states, 8 runs (144 to 152 atoms): 133 to 226 s each on 16 vCPUs (AMD EPYC).", "search for the step's paths with the learned potential PET-MAD and D3(BJ), 2 runs (152 to 166 atoms): 3,148 to 4,496 s each on 16 vCPUs (AMD EPYC, Intel Xeon).", "r²SCAN+rVV10 relaxation of a molecule in our DFT code, with the learned potential PET-MAD choosing the steps (8 atoms): 16 s on 8 vCPUs (AMD EPYC).", "r²SCAN+rVV10 single point of a molecule in our DFT code, with a search for lower electronic states (8 atoms): 25 s on 8 vCPUs (AMD EPYC).", "r²SCAN+rVV10 search for saddles and their ends in our DFT code, with the learned potential PET-MAD choosing the steps (152 atoms): 1,249 s on 16 vCPUs (AMD EPYC).", "rev-vdW-DF2 single point of a molecule in our DFT code, with a search for lower electronic states (8 atoms): 11 s on 8 vCPUs (AMD EPYC).", "RPBE single point of a molecule in our DFT code, with a search for lower electronic states (8 atoms): 6 s on 8 vCPUs (AMD EPYC).", "HSE06-D3(BJ) single point of a molecule in our DFT code, with a search for lower electronic states (8 atoms): 13 s on 8 vCPUs (AMD EPYC).", "rev-vdW-DF2 single point in our DFT code, with a search for lower electronic states (144 atoms): 121 s on 16 vCPUs (AMD EPYC).", "RPBE single point in our DFT code, with a search for lower electronic states (144 atoms): 107 s on 16 vCPUs (AMD EPYC).", "HSE06-D3(BJ) single point in our DFT code, with a search for lower electronic states (144 atoms): 22 s on one H200.", "rev-vdW-DF2 single points on 3 structures in our DFT code, with a search for lower electronic states (152 atoms): 365 s on 16 vCPUs (AMD EPYC).", "RPBE single points on 3 structures in our DFT code, with a search for lower electronic states (152 atoms): 265 s on 16 vCPUs (AMD EPYC).", "HSE06-D3(BJ) single points on 3 structures in our DFT code, with a search for lower electronic states (152 atoms): 79 s on one H200.", "r²SCAN+rVV10 force constants by finite differences in our DFT code, 4 runs (144 to 152 atoms): 733 to 1,713 s each on 16 vCPUs (AMD EPYC).", "r²SCAN+rVV10 force constants by finite differences in our DFT code (8 atoms): 80 s on 8 vCPUs (AMD EPYC)."]}